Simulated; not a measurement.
{"fragment": "MoO2(NH3)", "formula": "MoH3NO2", "face": "β-Mo₂N(001)", "about": "Part of a network of reactions for the thermal atomic layer deposition of Mo2N on itself. The slab was cut from the crystal at rev-vdW-DF2's lattice (a = 4.244, c = 7.987 Å), and is 10.3 Å thick, with its lowest 67% of atoms held and Mo and N outermost. In rev-vdW-DF2 it had the lowest surface energy of 12 endings with the film's own formula, of 8 low-index faces that aren't polar, each in its smallest cell. In rev-vdW-DF2's tests of this slab with Cl, CO and an adatom, a finer k-mesh than the energies' moved an energy of adsorption by up to 0.03 eV (1.3%), a wider cell (where the site was the same) by 0.01 eV (0.4%), and more held layers by 0.01 eV (0.6%), where the percentages are of those energies' mean size. In rev-vdW-DF2 3.5% of the bulk crystal's phonon modes are imaginary, down to 125i cm⁻¹, so it may distort, though this slab didn't. By that functional's static energies this ending would take up more N wherever the film is stable, so a lone fragment here binds to a face that would probably be partly covered. Vibrations are taken on a rigid slab, so by the reduced mass the stretch of a bond to one of its N, other than H's, can be a quarter or more too low. The film is taken to be this form of the crystal, though it may grow in another, or be amorphous.", "method": "Plane-wave PAW DFT. rev-vdW-DF2 made the structures and vibrations, from starts that learned potentials proposed, and r²SCAN+rVV10, optB88-vdW and RPBE are single points on those structures. optB88-vdW is close kin to rev-vdW-DF2, so their agreement shows little, and RPBE has no dispersion, so it binds large fragments too weakly. A star marks what is adsorbed. Each fragment is alone in its cell on a clean face, where a film that grows is crowded and rough. Energies are electronic, with no zero-point energy unless they say so. The slab is Mo72N36, with its lowest 72 atoms held, in a cell of 1.08 nm² by 27.5 Å, with a dipole correction. Its k-mesh is 2×2 shifted for structures and 3×3 shifted for energies, which are extrapolated from a Gaussian smearing of 0.2 eV. Each energy had a search for lower electronic states. rev-vdW-DF2's also tested for a magnet, and the other methods have spin only where it found one. Free molecules and solids were relaxed in rev-vdW-DF2 too, in cells and meshes of their own, and each method has one cutoff for them and the slab. Atoms count as bonded within 1.22 times the sum of their covalent radii plus 0.1 Å, and hollows of different stacking aren't told apart. Wavenumbers are with the slab held still, so by the reduced mass the stretch of a bond to one of its atoms is too low, by up to about half where that atom is much the lighter.", "search": "The learned potential PET-MAD relaxed 112 starts, which were made by docking it at random sites. It then tried 64 changes to the lowest. Another learned potential relaxed 144 more starts. DFT relaxed 2 of the proposed structures.", "known_errors": ["Against 9 binding energies of H, O and small molecules on Ru, Rh and Ir, derived from measurements, the mean absolute error was 0.33 eV (29% of the mean size) in rev-vdW-DF2, 0.49 (43%) in r²SCAN+rVV10, 0.33 (29%) in optB88-vdW and 0.29 (25%) in RPBE. In rev-vdW-DF2, all of them were too strong. RPBE's error is mostly that of NH₃ and two alkanes, which it binds too weakly or not at all. In rev-vdW-DF2, 7 differences between them of over 0.2 eV (0.61 on average) were 25% off, and 100% had the right sign. So rev-vdW-DF2 missed our pass mark (0.2 eV and 25%, with differences under 50% off and 85% right in sign). Trends between faces are barely tested. No measured case had a halogen, a precursor or a large ligand, or was on Mo or a compound.", "In all 26 whole reactions that were checked against tabulated enthalpies (of metal halides, carbonyls and RuO₄), all four methods put the way from the gaseous precursor to the film too far uphill, by a mean 1.6 to 1.9 eV a molecule (47% to 57% of the mean size). Their spread doesn't show this error, and how it's shared among the steps is unknown.", "A random 75 early fragments were searched again, about three times as hard and from another seed. In rev-vdW-DF2 that found a state over 0.1 eV lower (3% of a mean formation energy) in 6 of them, by at most 0.8 eV. The larger ones among them had had about 50 to 65 starts on PET-MAD, where later ones have 112."], "first_starts_that_became_something_else_on_PET-MAD": {"MoO2* + NH3*": 1}, "formation_energy_eV": {"reaction": "Mo(solid) + NH3(g) + 2 H2O(g) → MoO2(NH3)* + 2 H2(g)", "rev-vdW-DF2": -3.2, "r²SCAN+rVV10": -3.37, "optB88-vdW": -3.42, "RPBE": -2.09, "range": "1.33 eV, 44% of their mean size (0.22 eV without RPBE)", "signs": "agree"}, "in_rev-vdW-DF2": {"bonded": "Mo to 4 Mo; O to 1 Mo (×2)", "bonds_to_the_slab_Å": {"Mo1–Mo(s)": [2.65, 2.65, 2.72, 2.72], "O6–Mo(s)": [2.0], "O7–Mo(s)": [2.0]}, "own_bonds_Å": {"Mo1–N2": 2.27, "N2–H3": 1.02, "N2–H4": 1.02, "N2–H5": 1.02, "Mo1–O6": 1.9, "Mo1–O7": 1.9}, "bader_charge_e": -0.82, "bader_charges_e": {"Mo1": 1.08, "N2": -1.03, "H3": 0.38, "H4": 0.39, "H5": 0.4, "O6": -1.02, "O7": -1.01}, "work_function_eV": {"clean": 4.15, "with_it": 3.33}, "d_band_centre_of_the_bonded_atoms_when_clean_eV": -0.3, "largest_move_of_a_slab_atom_Å": 0.11, "wavenumbers_cm-1": "44 47 114 144 165 186 234 248 360 396 444 533 581 657 665 1120 1587 1596 3351 3467 3480", "poses_and_their_eV_above_it_on_the_structures_mesh": [["Mo to 4 Mo; O to 1 Mo (×2)", 0.0], ["Mo to 4 Mo; O to 1 Mo (×2)", 0.21]], "structure_Å": "Mo1 0.00 0.00 1.47; N2 0.01 -0.02 3.74; H3 0.87 -0.45 4.08; H4 -0.03 0.94 4.10; H5 -0.80 -0.55 4.07; O6 -1.34 -1.32 1.75; O7 1.33 1.33 1.75; Mo(s) 1.50 1.50 -0.23; Mo(s) -1.51 -1.49 -0.23; Mo(s) 1.43 -1.44 -0.23; Mo(s) -1.43 1.44 -0.23"}, "run_times": ["a search for a fragment's poses with the learned potential PET-MAD (115 atoms): 896 s on 16 vCPUs (Intel Xeon).", "relaxations with a learned potential, and not DFT (115 atoms): 18 s on one shared H100.", "rev-vdW-DF2 relaxation of a slab, 3 runs (108 to 115 atoms): 56 to 498 s each on 16 vCPUs (AMD EPYC, Intel Xeon).", "rev-vdW-DF2 single point on a slab, with a search for lower electronic states, 3 runs (108 to 115 atoms): 31 to 1,487 s each on 16 vCPUs (AMD EPYC, Intel Xeon).", "r²SCAN+rVV10 single point on a slab, with a search for lower electronic states, 2 runs (108 to 115 atoms): 227 to 297 s each on 16 vCPUs (AMD EPYC, Intel Xeon).", "optB88-vdW single point on a slab, with a search for lower electronic states, 2 runs (108 to 115 atoms): 75 to 95 s each on 16 vCPUs (AMD EPYC, Intel Xeon).", "RPBE single point on a slab, with a search for lower electronic states, 2 runs (108 to 115 atoms): 76 to 122 s each on 16 vCPUs (AMD EPYC, Intel Xeon).", "rev-vdW-DF2 force constants of an adsorbate by finite differences in the DFT code, 2 runs (115 atoms): 338 to 680 s each on 16 vCPUs (AMD EPYC, Intel Xeon)."]}